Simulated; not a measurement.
{"formula": "CaSe", "space_group": "Fm-3m", "property": "the formation energy and the cohesive energy", "method": {"name": "the RPA on formation and cohesion, starting from the crystal as relaxed in r²SCAN+rVV10", "program": "VASP 6.6.1", "as_run": ["VASP calculated the energy by the RPA, with exact exchange, on r²SCAN's orbitals, for the structure that r²SCAN+rVV10 relaxed, and moved no atom."], "by_quantity": ["formation energy, cohesive energy: RPA"], "in_general": "Exact exchange plus correlation in the random-phase approximation (RPA), on r²SCAN's orbitals, for the relaxed crystal, its elements and most free atoms, without vibrations. It takes metals and magnets. In our tests it missed 41 measured formation enthalpies by 0.05 eV per atom on average, and r²SCAN by 0.07. Twelve light insulators' cohesive energies were 0.1 to 0.4 eV per atom below the measurements in Goldzak et al. (2022). VASP gives the exchange and correlation energies. In a second check, our DFT code repeats them for the crystal and most elements, but no free atom. Our own scripts combine and extrapolate runs with several cutoffs, k-meshes, boxes and frozen cores.", "caveats": ["The error is judged from the changes with the k-mesh and from tests against a second program. The cohesive energy's error also has an allowance for the free atoms, which is largest, and partly a guess, for an open d shell. Both errors leave out the RPA's own error.", "The RPA's orbitals, r²SCAN's and not PBEsol's, were chosen here partly because they matched measured energies and volumes slightly better, in tests that may have included this crystal."]}, "notes": ["VASP calculated the energy by the RPA, with exact exchange, on r²SCAN's orbitals, for the structure that r²SCAN+rVV10 relaxed, and moved no atom.", "The error is judged from the changes with the k-mesh and from tests against a second program. The cohesive energy's error also has an allowance for the free atoms, which is largest, and partly a guess, for an open d shell. Both errors leave out the RPA's own error. Between two forms of one formula the elements cancel, which usually leaves an error of 0.01 to 0.025 eV per atom. The calculations went as far as 125 k-points for CaSe."], "values": {"formation_energy_by_the_RPA_in_eV_per_atom": -2.29, "cohesive_energy_by_the_RPA_in_eV_per_atom": 4.26}, "structure": {"cell": {"a": 5.909}, "sites": [["Ca", "4a", 0, 0, 0], ["Se", "4b", 0.5, 0.5, 0.5]], "relaxed_in": "r²SCAN+rVV10", "starting_structure": "a measured one from the Crystallography Open Database"}, "notes_on_the_results": {"notes": ["Formation energy by the RPA: −2.29 ± 0.03 eV per atom, from fcc Ca (space group Fm-3m) and trigonal Se (space group P3_121), whose energies were found beforehand. Solid Ca and Se are as r²SCAN+rVV10 relaxed them.", "r²SCAN+rVV10 itself gives a formation energy of −2.337 eV per atom.", "Cohesive energy by the RPA: 4.26 ± 0.05 eV per atom, from free atoms, without zero-point motion. For comparison, it gives 1.56 for fcc Ca and 2.37 for trigonal Se, in eV per atom.", "r²SCAN+rVV10 itself gives a cohesive energy of 4.79 eV per atom. On the same structure as the RPA, exact exchange alone gives 3.1 eV per atom."], "on_the_method": {"uncertainty_of_the_calculation": {"formation energy": "0.03 eV per atom", "cohesive energy": "0.05 eV per atom"}}}, "run_times": {"this_calculation": ["Choice of k-meshes: 1 s on 4 vCPUs (AMD EPYC).", "VASP, r²SCAN ground state, 4 runs (2 atoms): from 8 s (3×3×3 k-mesh) to 10 s (864 k-points) on 16 vCPUs (AMD EPYC), summing to 34 s.", "VASP, RPA@r²SCAN total energy with its ground state (2 atoms, 4×4×4 k-mesh, 400 eV cutoff, all bands, 267 eV response cutoff): 3.3 min on 16 vCPUs (AMD EPYC).", "VASP, EXX@r²SCAN energy with its ground state, 2 runs (2 atoms, 3×3×3 k-mesh): 10 to 22 s each on 16 vCPUs.", "VASP, RPA@r²SCAN total energy at reduced cutoffs with its ground state, 2 runs (2 atoms, 320 eV cutoff, bands to 220 eV, 150 eV response cutoff): 42 s (4×4×4 k-mesh) and 46 s (5×5×5 k-mesh) on 16 vCPUs.", "Together these used 94 vCPU-minutes."]}}